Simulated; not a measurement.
{"formula": "Ba12Ir2Au5", "space_group": "C2/m", "property": "Bader charges", "method": {"name": "r²SCAN, with Bader's analysis of the density", "program": "our DFT code", "known_error": "In our tests on over 100 crystals, our DFT code's and VASP's mean charges of an element differed by 0.01 e in the median, and by about 0.3 e at most, in perchlorates, where our DFT code's match a calculation with all the electrons."}, "notes": ["Sites are numbered by element in the order of the structure's list, and are given only where an element's atoms differ by 0.05 e or more.", "A Bader charge is not an oxidation state: in a salt it's usually smaller, and in an alloy it also counts how the atoms share the space.", "Our own script averages the atoms' charges, and gives any maximum of the density on a bond between two like atoms of a non-metal or metalloid to those atoms.", "Electrons between the atoms, as in an electride, count as an atom's unless the density has a maximum there.", "The values leave out spin–orbit coupling."], "values": {"mean_charges_e": {"Ba": 1.02, "Ir": -1.9, "Au": -1.68}, "charges_of_unlike_sites_e": {"Ba1": 0.95, "Ba2": 1.0, "Ba3": 1.07, "Ba4": 1.01, "Au1": -1.68, "Au2": -1.72, "Au3": -1.65}, "mean_basin_volumes_Å3": {"Ba": 37.7, "Ir": 40.1, "Au": 54.0}}, "structure": {"cell": {"a": 18.43, "b": 8.702, "c": 10.436, "beta": 106.33}, "sites": [["Ba", "4i", 0.0062, 0, 0.8101], ["Ba", "4i", 0.4994, 0, 0.2103], ["Ba", "8j", 0.1508, 0.2474, 0.5688], ["Ba", "8j", 0.1679, 0.2637, 0.0916], ["Ir", "4g", 0, 0.2588, 0], ["Au", "2c", 0, 0, 0.5], ["Au", "4i", 0.3015, 0, 0.6399], ["Au", "4i", 0.3105, 0, 0.1658]], "relaxed_in": "r²SCAN", "starting_structure": "a calculated one from the Alexandria database"}, "ground_state": {"method": "r²SCAN", "program": "our DFT code", "energy_above_hull_meV_per_atom": 22, "magnetic_order": "none"}, "run_times": {"this_property": ["Our DFT code, r²SCAN single point with Bader charges (19 atoms, 120 k-points): 24 s on 16 vCPUs (AMD EPYC)."]}}